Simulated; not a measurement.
{"formula": "C6H5ClN6", "space_group": "Pc", "property": "orbital make-up of the electronic states", "method": {"name": "r²SCAN+rVV10, with Löwdin's projections of the states", "program": "our DFT code", "known_error": "In our tests on 61 crystals, our DFT code and VASP agreed within 0.05 eV on a centre and 1 point on a share nine times in ten, but another choice of orbitals often changes a share by 10 to 60% of itself, and typically moves a centre by 0.1 eV, or by 0.3 for an early metal's d and 0.7 for a metal's p."}, "notes": ["Our DFT code projects the states on free atoms' orbitals, made orthogonal by Löwdin's method, and our own script averages over energy, so counts and shares are approximate.", "A shell's centre is the mean energy of the middle 80% of its filled states, over all its element's atoms, and its marks are the means around their 10% and 90% points. Its count includes its share of the bonds, so a formally empty shell has one too.", "What a shell has below the lowest energy that is counted, as in the 2s bands of N, O and F, is left out, so its count can be short.", "Energies are from the valence-band top, and states are counted down to −12 eV. A shell may have gaps between its marks, so its centre is a mean and needn't be a level. Weight in a distant band can pull a mark far out, and the centre too.", "The shares of the highest filled and the lowest empty state are means over any states that are degenerate with them. Those within 0.3 eV can differ, since a flatter band nearby can outweigh that state.", "The rest of the states lies in shells that aren't named, such as most elements' outer s, or in no orbital, as between the atoms.", "The remaining notes are on the crystal's structure and ground state.", "In a crystal of molecules, the gap in r²SCAN+rVV10 was typically 35 to 45% narrower than by G₀W₀ in our tests."], "caution": "The crystal's structure or ground state is in some doubt; see the notes after the results.", "structure": {"cell": {"a": 3.881, "b": 5.69, "c": 17.493, "beta": 91.25}, "sites": [["C", "2a", 0, 0.0752, 0], ["C", "2a", 0.1632, 0.1177, 0.1363], ["C", "2a", 0.2316, 0.1559, 0.261], ["C", "2a", 0.483, 0.1429, 0.7019], ["C", "2a", 0.7186, 0.4109, 0.9924], ["C", "2a", 0.8119, 0.2106, 0.9496], ["H", "2a", 0.1244, 0.0928, 0.4951], ["H", "2a", 0.568, 0.4385, 0.4744], ["H", "2a", 0.739, 0.4219, 0.6555], ["H", "2a", 0.7418, 0.1682, 0.8912], ["H", "2a", 0.7769, 0.3891, 0.7547], ["N", "2a", 0.0113, 0.1938, 0.0678], ["N", "2a", 0.0881, 0.2442, 0.1982], ["N", "2a", 0.3581, 0.0707, 0.6332], ["N", "2a", 0.421, 0.0321, 0.7695], ["N", "2a", 0.6823, 0.3307, 0.7041], ["N", "2a", 0.837, 0.4005, 0.0638], ["Cl", "2a", 0.1517, 0.6818, 0.8435]], "relaxed_in": "r²SCAN+rVV10", "starting_structure": "a measured one from the Crystallography Open Database"}, "values": {"filled_shells": {"C 2p": {"electrons_per_atom": 2.3, "centre_eV": -5.26, "lower_mark_eV": -9.4, "upper_mark_eV": -0.9}, "H 1s": {"electrons_per_atom": 0.6, "centre_eV": -6.58, "lower_mark_eV": -9.9, "upper_mark_eV": -4.4}, "N 2p": {"electrons_per_atom": 3.5, "centre_eV": -4.13, "lower_mark_eV": -9.6, "upper_mark_eV": -0.7}, "Cl 3p": {"electrons_per_atom": 5.1, "centre_eV": -3.18, "lower_mark_eV": -6.6, "upper_mark_eV": -1.8}}, "shares_within_0.3_eV_of_the_valence_band_top_percent": {"N 2p": 95, "C 2p": 4, "the rest": 1}, "shares_within_0.3_eV_of_the_conduction_band_bottom_percent": {"C 2p": 60, "N 2p": 34, "Cl 3p": 2, "the rest": 4}, "shares_of_the_highest_filled_state_percent": {"N 2p": 98, "C 2p": 1, "the rest": 1}, "shares_of_the_lowest_empty_state_percent": {"C 2p": 60, "N 2p": 34, "Cl 3p": 1, "the rest": 4}}, "ground_state": {"method": "r²SCAN+rVV10", "program": "our DFT code", "energy_above_hull_meV_per_atom": 253, "magnetic_order": "none"}, "notes_on_the_results": {"notes": ["The remaining notes are on the crystal's structure and ground state.", "Its volume ends 6% smaller and its cell's a ends 10% shorter than in the measured structure from which it began. The calculation leaves out thermal and zero-point expansion."]}, "run_times": {"this_property": ["Our DFT code, r²SCAN+rVV10 single point with density of states (36 atoms, 105 k-points, 560-point k-mesh for the density of states): 2.0 min on 16 vCPUs (AMD EPYC)."]}}